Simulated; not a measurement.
{"formula": "MnCoAs6", "space_group": "C2/m", "property": "relaxed structure and formation energy", "method": {"name": "r²SCAN", "program": "dft", "known_error": "On magnetic metals in our tests, it missed measured formation enthalpies by 0.08 eV per atom and volumes by 2% on average. Its competing phases and elements may have used any of our builds. Put on one zero, their energies agreed within 0.13 meV per atom in nine of ten, but about one magnetic run in fifty ended in another state."}, "notes": ["A learned potential took the relaxation's first steps, and DFT finished it. No distortion of lower symmetry was looked for, except any that an order of spins or orbitals brings, so the crystal may be unstable against one.", "The hull is built from a list of measured and predicted phases of these elements, in the same method. Most of those were relaxed by a learned potential and then loosely by DFT, which in a few left the potential's cell as it was.", "In our tests the cohesive energies of 22 transition metals missed by 0.4 eV per atom on average, and a compound carries its elements' errors in proportion.", "The states at the Fermi level are averaged over about 0.1 eV.", "A label such as As1 counts that element's sites, in the structure's order.", "Our list of phases has no other structure of this formula, so none was compared.", "r²SCAN puts the magnetic metals Cr, Fe and Co too low in energy beside many of their compounds, so one that has been made can seem unstable, most of all where that element is among its competing phases. In our tests, the formation energies of CoSb, Co₂P, Zr₂Co, HfCo₂, FeGe, FeSi and Cr₃Si lay about 0.1 to 0.2 eV per atom above measured ones, but those of Pt's alloys with Cr or Fe (CrPt₃, FePt, FePt₃ and Fe₃Pt) lay about as far below.", "r²SCAN can give a metal moments that are too large, or that the real one lacks, and can choose the wrong order."], "values": {"formation_energy_eV_per_atom": -0.206, "energy_above_hull_meV_per_atom": 48, "cohesive_energy_eV_per_atom": 3.35, "band_gap_eV": 0.0, "states_at_fermi_level_per_eV_per_atom": 0.33, "unenhanced_sommerfeld_coefficient_mJ_per_K2_per_mol_of_atoms": 0.77, "density_g_per_cm3": 6.36, "volume_Å3_per_atom": 18.4, "magnetic_order": "antiferromagnetic", "kind_of_order_is_decided_in_this_method": true, "net_moment_μB_per_formula_unit": 0.0, "dimensions_of_bonding": 3, "is_polar": false, "nearest_neighbours_Å": {"Co–As": 2.34, "Mn–As": 2.43}, "neighbours": {"Mn": "6 As (2 at 2.43, 2 at 2.45 and 2 at 2.47 Å) [MnAs₆ octahedron, angles 82 to 98°]", "Co": "6 As (2 at 2.34, 2 at 2.35 and 2 at 2.37 Å) [CoAs₆ octahedron, angles 84 to 96°]", "As1": "2 Mn at 2.43 Å and 2 As at 2.48 and 2.59 Å", "As2": "2 Co at 2.37 Å and 2 As at 2.48 and 2.59 Å", "As3": "1 Co at 2.34 Å, 1 Mn at 2.47 Å and 2 As at 2.48 and 2.59 Å", "As4": "1 Co at 2.35 Å, 1 Mn at 2.45 Å and 2 As at 2.48 and 2.59 Å"}, "lowest_mixture_of_other_formulas": [{"formula": "CoAs3", "space_group": "Im-3", "share_of_atoms": 0.5, "formation_energy_eV_per_atom": -0.285, "structure_is_from": "the Materials Project"}, {"formula": "MnAs", "space_group": "P6_3/mmc", "share_of_atoms": 0.25, "formation_energy_eV_per_atom": -0.446, "structure_is_from": "the Materials Project"}, {"formula": "As", "share_of_atoms": 0.25}], "energy_above_that_mixture_meV_per_atom": 48}, "structure": {"cell": {"a": 11.773, "b": 8.358, "c": 8.4, "beta": 134.58}, "sites": [["Mn", "4e", 0.25, 0.25, 0], ["Co", "4f", 0.25, 0.25, 0.5], ["As", "4i", 0.1473, 0, 0.7929], ["As", "4i", 0.1614, 0, 0.5121], ["As", "8j", 0.0072, 0.3518, 0.3531], ["As", "8j", 0.1477, 0.1552, 0.1562]], "relaxed_in": "r²SCAN", "before_relaxation": {"source": "a calculated one from the Alexandria database", "space_group": "C2/m", "cell": {"a": 11.806, "b": 8.359, "c": 8.397, "beta": 134.58}, "sites": [["Mn", "4e", 0.25, 0.25, 0], ["Co", "4f", 0.25, 0.25, 0.5], ["As", "4i", 0.1507, 0, 0.7994], ["As", "4i", 0.1616, 0, 0.5102], ["As", "8j", 0.0049, 0.3497, 0.3487], ["As", "8j", 0.1502, 0.1575, 0.1551]]}}, "notes_on_the_results": {"notes": ["Through its 6 As, Mn shares corners with 2 Mn (Mn–As–Mn 119°) and 4 Co. Through its 6 As, Co shares corners with 4 Mn and 2 Co (Co–As–Co 124°).", "The formation energy is relative to antiferromagnetic δ-Mn (lower in r²SCAN than its usual form), ferromagnetic fcc Co (lower in r²SCAN than its usual form) and black As (not its usual form).", "The relaxed crystal is itself among the listed phases, one from Alexandria."]}, "run_times": {"relaxation_and_ground_state": ["The learned potential PET-OMat, first guess at the structure, which DFT may not use (16 atoms): 9 s on 4 vCPUs (AMD EPYC).", "r²SCAN single point (16 atoms, 32 k-points, spin-polarised): 35 s on 4 vCPUs (Intel Xeon).", "r²SCAN single point, 26 runs: from 9 s (16 atoms, 180 k-points, light settings) to 1.9 min (16 atoms, 180 k-points, spin-polarised, light settings) on 16 vCPUs, summing to 16 min.", "r²SCAN relaxation, 2 runs (16 atoms, 150 k-points, spin-polarised): 47 s (6 steps) and 49 s (5 steps) on 16 vCPUs.", "r²SCAN single point (16 atoms, 180 k-points, spin-polarised, light settings): 4.9 min on 16 vCPUs (AMD EPYC).", "r²SCAN single point with band energies (16 atoms, 288 k-points, bands at 421 k-points, spin-polarised): 1.9 min on 16 vCPUs (AMD EPYC).", "Together these used 6.6 vCPU-hours."]}}